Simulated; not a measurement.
{"formula": "Cr2GaC", "space_group": "R3m", "property": "a calculation that gave no result", "of": {"calculation": "magnetocrystalline anisotropy", "settings": {"functional": "r2SCAN", "self-consistent": false}}, "method": {"name": "magnetocrystalline anisotropy, for the crystal as relaxed in r²SCAN", "program": "dft"}, "notes": ["The remaining notes are on the crystal's structure and ground state.", "r²SCAN puts the magnetic metals Cr, Fe and Co too low in energy beside many of their compounds, so one that has been made can seem unstable, most of all where that element is among its competing phases.", "A non-collinear magnetic order, of which none was calculated, may be lower.", "r²SCAN can give a metal moments that are too large, or that the real one lacks, and can choose the wrong order."], "caution": "The crystal's structure or ground state is in some doubt; see the notes after the results.", "structure": {"cell": {"a": 2.866, "c": 19.238}, "sites": [["Cr", "3a", 0, 0, 0], ["Cr", "3a", 0, 0, 0.2167], ["Ga", "3a", 0, 0, 0.4415], ["C", "3a", 0, 0, 0.6086]], "relaxed_in": "r²SCAN", "starting_structure": "a calculated one from the Alexandria database"}, "ground_state": {"method": "r²SCAN", "program": "dft", "energy_above_hull_meV_per_atom": 31, "magnetic_order": "antiferromagnetic"}, "notes_on_the_results": {"notes": ["The anisotropy is not settled, since the spins' response to spin–orbit coupling comes out unstable. An unstable response may be the method's fault, or the calculated collinear order may be no minimum.", "The remaining notes are on the crystal's structure and ground state.", "The crystal lies 31 meV per atom above another structure of this formula, one from the Materials Project in space group P6_3/mmc.", "In its magnetic order, a distortion strains the crystal by up to 0.7% and shifts atoms by up to 0.04 Å, which is averaged out in the structure that is given."]}, "run_times": {"this_calculation": ["r²SCAN single point with force-theorem magnetic anisotropy, stopped by an error, 3 runs (16 atoms, 224 k-points, spin-polarised): 2.4 to 5.3 min each on 16 vCPUs (AMD EPYC), summing to 10 min."]}}